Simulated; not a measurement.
{"formula": "SiC", "space_group": "P6_3mc", "property": "point defect", "of": {"defect": "Re on C's site", "site": ["C", "2a", 0, 0, 0.1874]}, "method": {"name": "HSE06 supercell at one k-point, with the atoms relaxed from where r²SCAN left them after a search in PBEsol, and corrected for its size, with r²SCAN's changes of energy in a larger supercell of 184 atoms", "program": "VASP 6.6.1, with our DFT code for the band gap and the permittivities, and pydefect 0.10.1 for the correction", "known_error": "Twelve levels of V to Ni in five semiconductors, none an oxide or halide, lay 0.2 eV too near the valence band on average and up to 0.75; those tests had no larger supercell, no relaxation in the hybrid and no 4d or 5d guest. This method failed a later check on impurities of many sorts, though it would have passed without the cases in Ge. It missed 11 of 52 measured levels, and we allowed at most a fifth. With each missed one put at a band edge, it was off by 17% of the gap on average, and a guess of mid-gap by 24%. That leaves out 54 more, which it hadn't settled or hadn't been run for. Of the 33 in hosts other than Ge it missed 2, and was off by 9%, against that guess's 24%."}, "notes": ["An element's sites are numbered in the order in which the structure lists them.", "Spin–orbit coupling is left out, though it is strong in the 5d shell of Re, so any level or spin that involves that shell is less sure.", "The remaining notes are on the crystal's structure and ground state.", "A crystal with this formula and space group has been made, but this one began from another, predicted structure, and needn't have the same arrangement of atoms.", "The gap in r²SCAN is typically 20 to 30% too narrow, by our tests."], "caution": "Some of these results are doubtful; see the notes after them.", "values": {"stable_charges": null, "transition_levels": null}, "structure": {"cell": {"a": 3.078, "c": 10.076}, "sites": [["Si", "2a", 0, 0, 0], ["Si", "2b", "1/3", "2/3", 0.2501], ["C", "2a", 0, 0, 0.1874], ["C", "2b", "1/3", "2/3", 0.4381]], "relaxed_in": "r²SCAN", "starting_structure": "a calculated one from the Alexandria database"}, "ground_state": {"method": "r²SCAN", "program": "our DFT code", "energy_above_hull_meV_per_atom": 0, "magnetic_order": "none"}, "notes_on_the_results": {"notes": ["Charges from +3 to −1 were calculated, in a supercell of 96 atoms whose images lie 10.1 Å apart. There, at one mean-value k-point, away from Γ, VASP relaxed 53 defect structures with PBEsol, and then, with r²SCAN, the best at each charge that the defect held. A relaxation stops, often at its first step in the second functional, once it is predicted to gain under 4 meV more in the first or 8 meV in the second, and that gain is counted. One that runs out of steps may have up to 50 meV left. The size correction (after Kumagai and Oba) uses a static permittivity of 9.8 to 10.4 by axis. Each of two sites of C had its own search through the charges. The numbers here are for the site C1, on which the defect costs least in r²SCAN, to within 0.05 eV, at a charge of 0.", "VASP then relaxed the perfect cell and five of the defect's structures in HSE06, on the same lattice. The perfect cell's atoms hardly moved. The valence-band top is the perfect cell's highest level, moved by r²SCAN's step from its k-point to the true top, and the gap of 3.1 eV is HSE06's by our DFT code.", "With r²SCAN, VASP also relaxed the states that are stable or nearly so in a larger supercell, of 184 atoms whose images lie 13.0 Å apart, and corrected them likewise. That changed their energies by −0.11 eV at +3, −0.05 eV at +2, −0.06 eV at +1, −0.04 eV at 0 and −0.07 eV at −1. HSE06 wasn't run in that cell, and its energies at those charges are given the same changes.", "Its levels in HSE06 aren't settled, since not every run finished soundly.", "Counting from the valence-band top, the study from r²SCAN's energies, in the same gap, has (+3/+2) at 0.42 eV; (+2/+1) at 0.90 eV; (+1/0) at 1.94 eV; (0/−1) at 2.54 eV.", "These further numbers aren't settled. HSE06 has only a state at a charge of +3, and so no level.", "This defect has settled charges or levels only in r²SCAN, so no other functional confirms them.", "Across a series of dopants on C's site in this crystal, r²SCAN, HSE06 and DD-RSH-CAM mostly agree on the trend of the levels that all three give as values. Among 26 dopants, 612 pairs of those levels have the same charges and lie at least 5% of the gap apart in some functional, and all three put 551 of these pairs in the same order. That leaves out any level that one of them doesn't settle, on which they may agree less. On whether a dopant can turn positive, negative, both or neither anywhere in the gap, they agree for 20 of the 24 whose stable charges all three give."]}, "run_times": {"this_property": ["Our DFT code, r²SCAN single point (8 atoms, 192 k-points): 10 s on 4 vCPUs (Intel Xeon).", "Our DFT code, HSE06 single point with band energies (8 atoms, 192 k-points, bands at 2 k-points): 10 s on 16 vCPUs (Intel Xeon).", "Our DFT code, r²SCAN single point with band energies (8 atoms, 300 k-points, bands at 4 k-points): 7 s on 4 vCPUs (Intel Xeon).", "Our DFT code, r²SCAN DFPT Γ-point phonons, permittivity and Born charges with their ground state (8 atoms, 192 k-points, further k-points of its own for the field's response): 13 s on 16 vCPUs (Intel Xeon).", "pydefect, finite-size charge corrections, 60 runs: 1 to 4 s each on 4 vCPUs (AMD EPYC), summing to 2.4 min.", "Its runs, timed or not, include those on the perfect crystal, and the semilocal search for the defect's structures."]}}